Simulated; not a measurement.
{"conductor": "Pd2Al3 (D513)", "space_group": "P-3m1 (164)", "shape": "a free-standing (11-20) film", "atoms_in_the_bare_cut's_repeat": "Al21Pd14", "nominal_thickness_nm_at_r²SCAN's_lattice": 1.48, "series": ["The (11-20) films of Pd2Al3 (D513)"], "about": "The ballistic conductance counts the channels that are open along the current, with the atoms at rest. It's the most that this perfect periodic structure could pass, with ideal contacts, and isn't a resistivity: a real line conducts far less once it's longer than a mean free path, and roughness can scatter its surface's states most.", "method": "Plane-wave PAW DFT in VASP, in r²SCAN, PBEsol, RPBE and PBEsol+SOC, at 450 eV, with the datasets Al and Pd, about 15 Å of vacuum and no dipole correction. The structure is r²SCAN's, and in PBEsol and RPBE it's scaled evenly to that method's own bulk volume, without being relaxed again. PBEsol+SOC adds spin–orbit coupling to PBEsol's converged potential, without further self-consistency. The self-consistent run, which gives the work function, has a Gaussian smearing of 0.06 eV, and k-points that span 60 Å or more. In its fixed potential we took the bands and their slopes at 126 k-points in r²SCAN. Our own script then continued each level linearly across its cell of that mesh, found the chemical potential at 300 K, and averaged the number of open channels over the electrons' energies. The bulk's values are calculated likewise, along the same direction. The nominal thickness is that of a layer that holds the conductor's atoms at the bulk's mean volume for an atom. The excess energy is at 0 K, over as much of the bulk crystal as its atoms make. 1 fΩ m² is 10⁻¹⁵ Ω m², and one quantum is 77.5 µS.", "structure_found_by": "It's a flat cut through the crystal. It keeps r²SCAN's bulk lattice along its plane, in the shortest repeat. PBEsol relaxed all its atoms, both as cut and from a shaken start with no symmetry. The shaken one ended no lower, to within 10 meV, so r²SCAN then relaxed the other. Longer repeats and other packings weren't searched, so it needn't be the lowest form, and a real film might reconstruct or break up. r²SCAN's relaxation has 0.1 eV of smearing, and k-points that span 40 Å or more. With those it also tried a start with parallel moments and one with mixed signs. No moment of 0.1 μB stayed that lowers the cell by 3 meV, so the final runs start with no spin.", "tests": "Our sums gave free electrons' exact conductance within 1% in one, two and three dimensions, but they can miscount at a node or a small gap, usually upwards, unless the mesh there is very fine. Several metals' bulk conductances are within about 1% of those that a second code, our DFT code, gave by another method, and CoSi's and CuAl2's within 3%. A finer mesh moved most tested bulks' by at most about 1%. In seven films, of Cu, Ru, Mo, NiAl, MoP, CoSi and NbAs, a cutoff of 600 eV, 5 Å more vacuum, denser k-points or a finer mesh for the bands moved r²SCAN's conductance by at most 1.1%, its excess energy by 0.4% and its work function by 0.03 eV (0.7%). ", "lab_check": "The conductance hasn't been checked against measurements. The work functions missed our check, on 24 clean faces of ten elements, in films of 1.5 nm or more, against Derry, Kern and Worth's recommended values (as arXiv:1902.07811 quotes them). On average r²SCAN's were 0.28 eV (5.9%) off, PBEsol's 0.20 eV (4.2%) and RPBE's 0.41 eV (8.7%), mostly too low, where our mark was 5%. Their changes between faces were 38 to 43% off, against a mark of 35%, though about 89% had the right sign.", "results": {"r²SCAN": {"ballistic_conductance_along": {"[0001]": {"in_quanta_of_2e2_over_h_per_nm_of_width": 10.2, "per_area_of_the_cross_section_per_fOhm_m2": 0.533, "the_bulk's_per_fOhm_m2": 0.435, "over_the_bulk's": 1.23, "quanta_with_the_chemical_potential_shifted_by_eV": {"-0.2": 10.1, "-0.1": 10.1, "+0.1": 9.45, "+0.2": 9.17}, "conductivity_over_the_bulk's_if_all_states_had_one_lifetime": 0.961}, "[1-100]": {"in_quanta_of_2e2_over_h_per_nm_of_width": 10.2, "per_area_of_the_cross_section_per_fOhm_m2": 0.535, "the_bulk's_per_fOhm_m2": 0.548, "over_the_bulk's": 0.977, "quanta_with_the_chemical_potential_shifted_by_eV": {"-0.2": 9.95, "-0.1": 10.2, "+0.1": 9.12, "+0.2": 9.49}, "conductivity_over_the_bulk's_if_all_states_had_one_lifetime": 0.632}}, "density_of_states_at_the_chemical_potential_per_eV_and_atom_of_the_conductor": 0.339, "the_bulk's_density_of_states": 0.22, "work_function_eV": 4.77, "excess_energy_eV_per_atom": 0.203, "excess_energy_per_nominal_surface_J_m2": 1.51}, "PBEsol": {"lengths_scaled_by": 0.9976, "ballistic_conductance_along": {"[0001]": {"in_quanta_of_2e2_over_h_per_nm_of_width": 10.4, "per_area_of_the_cross_section_per_fOhm_m2": 0.549, "the_bulk's_per_fOhm_m2": 0.46, "over_the_bulk's": 1.19, "quanta_with_the_chemical_potential_shifted_by_eV": {"-0.2": 10.3, "-0.1": 10.4, "+0.1": 10.0, "+0.2": 9.79}, "conductivity_over_the_bulk's_if_all_states_had_one_lifetime": 0.927}, "[1-100]": {"in_quanta_of_2e2_over_h_per_nm_of_width": 10.5, "per_area_of_the_cross_section_per_fOhm_m2": 0.551, "the_bulk's_per_fOhm_m2": 0.57, "over_the_bulk's": 0.967, "quanta_with_the_chemical_potential_shifted_by_eV": {"-0.2": 9.93, "-0.1": 10.4, "+0.1": 9.5, "+0.2": 9.8}, "conductivity_over_the_bulk's_if_all_states_had_one_lifetime": 0.629}}, "density_of_states_at_the_chemical_potential_per_eV_and_atom_of_the_conductor": 0.357, "the_bulk's_density_of_states": 0.239, "work_function_eV": 4.77, "excess_energy_eV_per_atom": 0.207, "excess_energy_per_nominal_surface_J_m2": 1.55}, "RPBE": {"lengths_scaled_by": 1.014, "ballistic_conductance_along": {"[0001]": {"in_quanta_of_2e2_over_h_per_nm_of_width": 10.4, "per_area_of_the_cross_section_per_fOhm_m2": 0.541, "the_bulk's_per_fOhm_m2": 0.456, "over_the_bulk's": 1.19, "quanta_with_the_chemical_potential_shifted_by_eV": {"-0.2": 10.2, "-0.1": 10.4, "+0.1": 10.1, "+0.2": 9.6}, "conductivity_over_the_bulk's_if_all_states_had_one_lifetime": 0.915}, "[1-100]": {"in_quanta_of_2e2_over_h_per_nm_of_width": 10.4, "per_area_of_the_cross_section_per_fOhm_m2": 0.539, "the_bulk's_per_fOhm_m2": 0.56, "over_the_bulk's": 0.963, "quanta_with_the_chemical_potential_shifted_by_eV": {"-0.2": 9.85, "-0.1": 10.2, "+0.1": 9.49, "+0.2": 9.68}, "conductivity_over_the_bulk's_if_all_states_had_one_lifetime": 0.627}}, "density_of_states_at_the_chemical_potential_per_eV_and_atom_of_the_conductor": 0.372, "the_bulk's_density_of_states": 0.251, "work_function_eV": 4.57, "excess_energy_eV_per_atom": 0.166, "excess_energy_per_nominal_surface_J_m2": 1.2}, "PBEsol+SOC": {"lengths_scaled_by": 0.9976, "ballistic_conductance_along": {"[0001]": {"in_quanta_of_2e2_over_h_per_nm_of_width": 9.71, "per_area_of_the_cross_section_per_fOhm_m2": 0.511, "the_bulk's_per_fOhm_m2": 0.449, "over_the_bulk's": 1.14, "quanta_with_the_chemical_potential_shifted_by_eV": {"-0.2": 9.92, "-0.1": 9.85, "+0.1": 9.42, "+0.2": 9.16}, "conductivity_over_the_bulk's_if_all_states_had_one_lifetime": 0.876}, "[1-100]": {"in_quanta_of_2e2_over_h_per_nm_of_width": 9.51, "per_area_of_the_cross_section_per_fOhm_m2": 0.5, "the_bulk's_per_fOhm_m2": 0.567, "over_the_bulk's": 0.883, "quanta_with_the_chemical_potential_shifted_by_eV": {"-0.2": 9.19, "-0.1": 9.49, "+0.1": 9.03, "+0.2": 9.26}, "conductivity_over_the_bulk's_if_all_states_had_one_lifetime": 0.548}}, "density_of_states_at_the_chemical_potential_per_eV_and_atom_of_the_conductor": 0.36, "the_bulk's_density_of_states": 0.239}}, "agreement_on_the_conductance_per_area": {"[0001]": {"range_across_methods_as_percent_of_their_mean": 7, "it_is": "above the bulk's in every method"}, "[1-100]": {"range_across_methods_as_percent_of_their_mean": 10, "it_is": "within 3% of the bulk's in at least one method"}}, "inside_the_film": {"about": "In r²SCAN. The shares of the conductance along [0001] weigh each state by its projections on the atoms' spheres, which favour d orbitals.", "layers": 7, "spacings_of_the_top_layers_in_the_bulk_and_here_A": [[2.109, 2.065], [2.109, 2.108], [2.109, 2.106]], "percent_of_the_conductance_by_layer_from_the_top": [["Al3Pd2", 17.6], ["Al3Pd2", 14.6], ["Al3Pd2", 11.9], ["Al3Pd2", 12.0], ["Al3Pd2", 11.9], ["Al3Pd2", 14.6], ["Al3Pd2", 17.6]]}, "structure_in_r²SCAN": {"repeat_A": [[5.1589, 0.0, 0.0], [0.0, 7.3066, 0.0]], "currents'_directions": {"[0001]": [1.0, 0.0, 0.0], "[1-100]": [0.0, 1.0, 0.0]}, "atoms_A": [["Pd", 4.369, 4.892, 7.59], ["Pd", 0.79, 2.415, 7.59], ["Al", 1.82, 4.801, 7.586], ["Al", 3.339, 2.506, 7.586], ["Al", 0.0, 0.0, 7.504], ["Pd", 4.333, 1.198, 9.68], ["Pd", 0.826, 6.109, 9.68], ["Al", 1.82, 1.221, 9.599], ["Al", 3.339, 6.085, 9.599], ["Al", 0.0, 3.653, 9.623], ["Pd", 4.345, 4.868, 11.737], ["Pd", 0.814, 2.439, 11.737], ["Al", 1.833, 4.87, 11.745], ["Al", 3.326, 2.437, 11.745], ["Al", 0.0, 0.0, 11.756], ["Pd", 4.348, 1.224, 13.85], ["Pd", 0.811, 6.082, 13.85], ["Al", 1.828, 1.226, 13.85], ["Al", 3.331, 6.081, 13.85], ["Al", 0.0, 3.653, 13.85], ["Pd", 4.345, 4.868, 15.963], ["Pd", 0.814, 2.439, 15.963], ["Al", 1.833, 4.87, 15.955], ["Al", 3.326, 2.437, 15.955], ["Al", 0.0, 0.0, 15.944], ["Pd", 4.333, 1.198, 18.02], ["Pd", 0.826, 6.109, 18.02], ["Al", 1.82, 1.221, 18.101], ["Al", 3.339, 6.085, 18.101], ["Al", 0.0, 3.653, 18.077], ["Pd", 4.369, 4.892, 20.11], ["Pd", 0.79, 2.415, 20.11], ["Al", 1.82, 4.801, 20.114], ["Al", 3.339, 2.506, 20.114], ["Al", 0.0, 0.0, 20.196]]}, "run_times": ["r²SCAN relaxation of a bulk crystal, in VASP, 2 runs (5 atoms): 88 to 93 s each on 16 vCPUs (AMD EPYC, Intel Xeon).", "r²SCAN bands of a bulk crystal, in VASP (5 atoms): 320 s on 32 vCPUs (AMD EPYC).", "PBEsol relaxation of a bulk crystal, in VASP, 2 runs (5 atoms): 19 to 89 s each on 16 vCPUs (AMD EPYC).", "PBEsol bands of a bulk crystal, in VASP (5 atoms): 315 s on 32 vCPUs (Intel Xeon).", "RPBE relaxation of a bulk crystal, in VASP, 2 runs (5 atoms): 21 to 83 s each on 16 vCPUs (AMD EPYC).", "RPBE bands of a bulk crystal, in VASP (5 atoms): 164 s on 32 vCPUs (AMD EPYC).", "PBEsol bands with spin–orbit coupling of a bulk crystal, in VASP (5 atoms): 662 s on 32 vCPUs (AMD EPYC).", "PBEsol relaxation of a film, in VASP, 2 runs (35 atoms): 988 to 1,230 s each on 32 vCPUs (AMD EPYC, Intel Xeon).", "r²SCAN relaxation of a film, in VASP (35 atoms): 2,629 s on 32 vCPUs (Intel Xeon).", "r²SCAN single point of a film, in VASP, 2 runs (35 atoms): 1,981 to 3,017 s each on 32 vCPUs (AMD EPYC, Intel Xeon).", "r²SCAN bands of a film, in VASP (35 atoms): 6,055 s on 32 vCPUs (Intel Xeon).", "r²SCAN single point of a bulk crystal, in VASP (5 atoms): 717 s on 16 vCPUs (Intel Xeon).", "PBEsol bands of a film, in VASP (35 atoms): 2,713 s on 32 vCPUs (Intel Xeon).", "PBEsol single point of a bulk crystal, in VASP (5 atoms): 426 s on 16 vCPUs (AMD EPYC).", "RPBE bands of a film, in VASP (35 atoms): 2,973 s on 32 vCPUs (AMD EPYC).", "RPBE single point of a bulk crystal, in VASP (5 atoms): 157 s on 16 vCPUs (Intel Xeon).", "PBEsol bands with spin–orbit coupling of a film, in VASP (35 atoms): 7,682 s on 32 vCPUs (Intel Xeon)."]}